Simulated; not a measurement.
{"formula": "K3NpO4(O2)", "space_group": "P2_1/c", "property": "effective masses", "method": {"name": "r²SCAN without spin–orbit coupling or phonons, as the bare bands' conductivity masses, averaged over each edge's carriers at 300 K", "program": "The DFT code and BoltzTraP2 26.3.1"}, "notes": ["A carrier's mass is the harmonic mean over directions.", "The distance to the next band is the least at one k-point, among the states within 0.1 eV of the edge.", "A density-of-states mass gives the effective density of states at 300 K, and can lie under the conductivity mass where a band isn't parabolic.", "Values are capped at 50 mₑ. A heavier mass is only rough, and the interpolation's noise can make it far too light.", "In reality an actinide's 5f bands are much changed by spin–orbit coupling and by correlation, which are left out, so the figures for any edge that is made of them are only a rough guide.", "Coordinates of k are in the reciprocal axes of the conventional cell.", "The remaining notes are on the crystal's structure and ground state.", "Where empty 5f levels set the gap, that in r²SCAN can be far narrower than a hybrid functional's, and we haven't tested it against measurement."], "caution": "Some of these results are doubtful; see the notes after them.", "values": {"electron_mass_mₑ": "over 50", "electron_masses_by_direction_mₑ": {"along a": 23, "normal to the ab plane": "over 50", "along b": "over 50"}, "electron_density_of_states_mass_mₑ": 30, "effective_density_of_conduction_states_at_300_K_per_cm3": 4e+21, "conduction_bottom_at": "Γ", "distance_to_the_next_conduction_band_eV": 0.0, "hole_mass_mₑ": 2.5, "hole_masses_by_direction_mₑ": {"along a": 1.0, "along b": 4.3, "normal to the ab plane": "over 50"}, "hole_density_of_states_mass_mₑ": 6.5, "effective_density_of_valence_states_at_300_K_per_cm3": 4.2e+20, "valence_top_at": "zone-boundary point k = (0.5, 0.5, −0.5)", "distance_to_the_next_valence_band_eV": 0.0}, "structure": {"cell": {"a": 5.374, "b": 6.542, "c": 10.989, "beta": 118.33}, "sites": [["K", "2a", 0, 0, 0], ["K", "4e", 0.2683, 0.0434, 0.7645], ["Np", "2d", 0.5, 0, 0.5], ["O", "4e", 0.0861, 0.5884, 0.0046], ["O", "4e", 0.2913, 0.0309, 0.3012], ["O", "4e", 0.4731, 0.2162, 0.0194]], "relaxed_in": "r²SCAN", "starting_structure": "a calculated one from the Alexandria database"}, "ground_state": {"method": "r²SCAN", "program": "dft", "energy_above_hull_meV_per_atom": 40, "magnetic_order": "none"}, "notes_on_the_results": {"notes": ["Electrons, whose edge lies at Γ: 22.8 mₑ along a, 1200 normal to the ab plane and 2600 along b, with a harmonic mean of 67. Their density-of-states mass, with all bands and valleys, is 29.6 mₑ. At the edge's own wavevector, the next band lies 0.01 eV higher. Among the states within 0.1 eV of the edge, that vertical distance falls to zero.", "Holes, whose edge lies at the zone-boundary point k = (0.5, 0.5, −0.5): 1.02 mₑ along a, 4.30 along b and 1500 normal to the ab plane, with a harmonic mean of 2.47. Their density-of-states mass, with all bands and valleys, is 6.54 mₑ. Two bands meet at the edge, to within 5 meV.", "The gap of these bands, 0.87 eV, is well under HSE06's with spin–orbit coupling, 2.31, so their edges may be other states than the real ones, or have other shapes."], "on_the_method": {"known_error": "We have no test on bands as narrow as its electrons', whose masses depend strongly on the functional, and whose real carriers often hop as small polarons."}}, "run_times": {"this_property": ["r²SCAN single point with band energies, 5 runs (20 atoms, 72 k-points): from 9 s (bands at 57 k-points) to 24 s (bands at 320 k-points) on 16 vCPUs (AMD EPYC), summing to 95 s.", "BoltzTraP2, band interpolation and Boltzmann transport (20 atoms, 6 bands, 557 irreducible k-points): 5 s on 4 vCPUs (AMD EPYC).", "Together these used 26 vCPU-minutes."]}}